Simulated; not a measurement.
{"formula": "InGaS3", "space_group": "Cmc2_1", "property": "point defect", "of": {"defect": "Sn on In's site"}, "method": {"name": "HSE06 supercell at one k-point, with the atoms held where r²SCAN+rVV10 left them after a search in PBEsol, and corrected for its size", "program": "VASP 6.6.1, with our DFT code for the band gap and the permittivities, and pydefect 0.10.1 for the correction", "known_error": "Twenty donors' levels were 0.13 eV from measured ones on average, but the eight deeper than 0.1 eV were 0.3 off and the worst 1.2."}, "notes": ["Charges from +1 to −1 were calculated, in a supercell of 50 atoms whose images lie 9.7 Å apart. There, at one mean-value k-point, away from Γ, VASP relaxed eleven defect structures with PBEsol, and then, with r²SCAN+rVV10, the best at each charge that the defect held. A relaxation stops, often at its first step in the second functional, once it is predicted to gain under 4 meV more in the first or 8 meV in the second, and that gain is counted. One that runs out of steps may have up to 50 meV left. The size correction (after Kumagai and Oba) uses a static permittivity of 6.7 to 12.6 by axis.", "Only the nearest neighbours are listed, so longer bonds may be left out.", "The remaining notes are on the crystal's structure and ground state.", "The gap in r²SCAN+rVV10 is typically 20 to 30% too narrow, by our tests."], "caution": "Some of these results are doubtful; see the notes after them.", "structure": {"cell": {"a": 3.763, "b": 19.235, "c": 6.157}, "sites": [["In", "4a", 0, 0.1667, 0], ["Ga", "4a", 0, 0.3856, 0.0555], ["S", "4a", 0, 0.0646, 0.7064], ["S", "4a", 0, 0.2797, 0.2402], ["S", "4a", 0, 0.3969, 0.6948]], "relaxed_in": "r²SCAN+rVV10", "starting_structure": "a calculated one from the Materials Project"}, "values": {"host_band_gap_eV": 2.77, "stable_charges": [1, 0, -1], "transition_levels": [{"charges": "+1/0", "above_valence_band_eV": 2.01, "below_conduction_band_eV": 0.76}, {"charges": "0/-1", "above_valence_band_eV": 2.14, "below_conduction_band_eV": 0.63}]}, "ground_state": {"method": "r²SCAN+rVV10", "program": "our DFT code", "energy_above_hull_meV_per_atom": 0, "magnetic_order": "none"}, "notes_on_the_results": {"notes": ["VASP then ran HSE06 on three of the defect's structures and on the perfect cell, with the atoms held. Those are the states that were stable in r²SCAN or might become so, and the hybrid hasn't tested any other charge. The valence-band top is the perfect cell's highest level, moved by r²SCAN's step from its k-point to the true top, and the gap of 2.8 eV is HSE06's by our DFT code.", "As the Fermi level rises through the gap, the defect's charge goes from +1 to 0, then −1. (+1/0) lies 2.01 eV above the valence-band top and 0.76 eV below the conduction-band bottom. (0/−1) lies 2.14 eV above the valence-band top and 0.63 eV below the conduction-band bottom.", "Counting from the valence-band top, the study from r²SCAN+rVV10's energies, in the same gap, has (+1/0) at 1.94 eV; (0/−1) at 2.16 eV.", "At a charge of +1, it has 6 S at 2.51 to 2.62 Å, where In had 6 S at 2.54 to 2.68 Å. At a charge of 0, with one unpaired electron and 39% of the atoms' spin on one Sn, it has 6 S at 2.57 to 2.74 Å, where In had 6 S at 2.54 to 2.68 Å. At a charge of −1, it has 6 S at 2.68 to 2.90 Å, where In had 6 S at 2.54 to 2.68 Å.", "The charge 0 is stable by only 0.07 eV, which is within this method's error, so it may not be stable at all. HSE06 often makes so wide a gap too narrow, by a few tenths of an eV or, in the widest, by over 2 eV, so levels may lie further from one edge or both than is given, and one just inside the true gap may be missed."]}, "run_times": {"this_property": ["Our DFT code, r²SCAN single point, 2 runs (10 atoms): 9 s (40 k-points) and 22 s (200 k-points) on 4 vCPUs (AMD EPYC).", "Our DFT code, r²SCAN single point with band energies, 3 runs (10 atoms): from 12 s (40 k-points, bands at 14 k-points) to 25 s (40 k-points, bands at 63 k-points) on 4 vCPUs (AMD EPYC), summing to 50 s.", "Our DFT code, HSE06 single point with band energies (10 atoms, 48 k-points, bands at 4 k-points): 66 s on 16 vCPUs (AMD EPYC).", "Our DFT code, r²SCAN DFPT Γ-point phonons, permittivity and Born charges with their ground state (10 atoms, 60 k-points, further k-points of its own for the field's response): 38 s on 16 vCPUs (AMD EPYC).", "pydefect, finite-size charge corrections, 12 runs: 2 to 3 s each on 4 vCPUs (AMD EPYC), summing to 27 s.", "Its runs, timed or not, include those on the perfect crystal, and the semilocal search for the defect's structures."]}}